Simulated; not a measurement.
{"formula": "CuSbTe", "space_group": "P2_13", "property": "Bader charges", "method": {"name": "r²SCAN, with Bader's analysis of the density", "program": "our DFT code", "known_error": "In our tests on over 100 crystals, our DFT code's and VASP's mean charges of an element differed by 0.01 e in the median, and by about 0.3 e at most, in perchlorates, where our DFT code's match a calculation with all the electrons."}, "notes": ["A Bader charge is not an oxidation state: in a salt it's usually smaller, and in an alloy it also counts how the atoms share the space.", "Our own script averages the atoms' charges, and gives any maximum of the density on a bond between two like atoms of a non-metal or metalloid to those atoms.", "Electrons between the atoms, as in an electride, count as an atom's unless the density has a maximum there.", "The values leave out spin–orbit coupling."], "caution": "The crystal's structure or ground state is in some doubt; see the notes after the results.", "values": {"mean_charges_e": {"Cu": 0.08, "Sb": 0.24, "Te": -0.32}, "mean_basin_volumes_Å3": {"Cu": 14.4, "Sb": 26.2, "Te": 29.6}}, "structure": {"cell": {"a": 6.55}, "sites": [["Cu", "4a", 0.002, 0.002, 0.002], ["Sb", "4a", 0.6279, 0.6279, 0.6279], ["Te", "4a", 0.3751, 0.3751, 0.3751]], "relaxed_in": "r²SCAN", "starting_structure": "a calculated one from the Alexandria database"}, "ground_state": {"method": "r²SCAN", "program": "our DFT code", "energy_above_hull_meV_per_atom": 110, "magnetic_order": "none"}, "notes_on_the_results": {"notes": ["The remaining notes are on the crystal's structure and ground state.", "The crystal lies 110 meV per atom above another structure of this formula, one built by analogy with a form of CuAsTe, in space group Pnma."]}, "run_times": {"this_property": ["Our DFT code, r²SCAN single point with Bader charges (12 atoms, 432 k-points): 42 s on 4 vCPUs (AMD EPYC)."]}}